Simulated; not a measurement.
{"reaction": "[Co(H₂O)₆]³⁺ + NH₃ ⇌ [Co(NH₃)(H₂O)₅]³⁺ + H₂O", "what": "Binding of NH₃, to give Co(III) with 1 × ammonia, at a net charge of +3", "ligand": {"name": "ammonia", "as_a_neutral_molecule": "NH₃", "SMILES_without_its_movable_protons,_and_with_its_donors_numbered": "[NH3:1]"}, "about": "An equilibrium in water at 25 °C and infinite dilution, of the sort that decides what wet etches, cleans and polishes dissolve and keep in solution. A complex here has one central atom, and is given in its lowest form found, with whatever number of bound waters that has. Ions and ligands are crossed to fill series, so many of these species would really precipitate, polymerise or react further, or form too slowly to be seen, and none of that is considered.", "series": ["Binding of NH₃, to give M(III) with 1 × ammonia, at a net charge of +3", "Binding of L, with a charge of 0, to give Co(III) with 1 × L, at a net charge of +3", "Binding of NH₃, to give Co(III) with n × ammonia, at a net charge of +3"], "method": {"solvent": "There are two models of the water, both inside a continuum. The fuller one gives each solute 12 explicit outer waters, beyond any that are bound to its centre. The other has no outer waters. The continuum has no hydrogen bonds, and hydrates small or highly charged ions too weakly, so without outer waters a reaction that neutralises charge is often too favourable by many powers of ten.", "structures": "The learned potential OrbMol-v2, with a cheap continuum and corrections from DFT, searched the number of bound waters, the donors, the protons' places, the shape and the conformation. The lowest forms were then relaxed in B3LYP-D4 by PySCF, in C-PCM water with SMD's radii, with def2-SVP on H to F, def2-TZVP on heavier atoms (less the main groups' f functions), and diffuse functions on N, chalcogens and halogens. They were ranked by their free energy in ωB97M-V, the main method, less 8 kJ/mol for each bound water, which is our estimate of its gain from outer waters. The lowest was given outer waters, as were any close second and any likely form with one or two more bound waters, which may last only among outer ones. The lowest of those was then taken, by that method and the potential's vibrations, or by DFT's own where those were in doubt. It's used in every method. The model with no outer waters uses the form from which that cluster was begun, which needn't be its own lowest. Except under its clusters, a species is described below as it is with no outer waters.", "outer_waters": "The learned potential searched about 250 arrangements of the outer waters on that form, and B3LYP-D4 relaxed the whole of the likeliest cluster in which the solute keeps its protons and ligands. Its vibrations are from one-sided differences of DFT's forces, less the potential's estimate of their anharmonic error. A solute X has the chemical potential of X(H₂O)₁₂, less that of (H₂O)₁₂ at a twelfth of the liquid's concentration. One minimum so stands for the liquid's many arrangements. Bound waters may come off as it relaxes, which leaves more than 12 outer ones, and those further ones are subtracted at water's own chemical potential. The solute's conformation isn't searched again among the waters, so it may keep an inner hydrogen bond that they would really open. A free ligand, or an ion with only water's ligands, usually has the mean of two or three independent searches. Any CCSD(T) value with outer waters is ωB97M-V's, plus what CCSD(T) changes in the reaction without them, in which each proton is for this counted as H₃O⁺ less H₂O. There is none if a species has another form among the waters.", "free_energies": "All methods share the terms for nuclear motion: a rigid rotor with B3LYP-D4's unscaled harmonic vibrations, from differences of its forces, with Grimme's free-rotor entropy for modes under about 100 cm⁻¹. Small imaginary wavenumbers, which waters' nearly free turns often give, count as real. The terms include the spin's multiplicity and the symmetry number, which for a complex and its clusters is that of its donors on the nearest ideal polyhedron, halved if it's chiral and its ligand isn't. A linear complex has the whole molecule's, if that is larger. Other forms, conformers and orbital degeneracy aren't counted. Solutes are at 1 mol/L, and water is the pure liquid.", "stand_ins": "So it searched again, with a closed-shell element standing in for the centre, for the forms of [Co(NH₃)(H₂O)₅]³⁺. DFT relaxed both results with the real element, and the second was taken if it was clearly lower or a new form.", "energies": "Final energies are single points by PySCF, in the def2-TZVPD basis with density fitting, in SMD's continuum of water at 25 °C, with SMD18's radii for Br and I and at least 2 Å for each metal. Elements past Kr have def2's scalar-relativistic core potentials, and there is no other relativity, no spin–orbit coupling and no counterpoise correction. The second continuum is C-PCM, with 1.2 times the van der Waals radii (1.32 Å for H, and at least 2.4 Å for metals) and no surface tensions. The values in a vacuum are on the same structures. There most ions with two or more negative charges don't bind their last electrons, which only the basis holds in. CCSD(T) is a composite estimate of its basis limit in a vacuum, with ωB97M-V's solvation energy added: Hartree–Fock in quadruple zeta, MP2's correlation extrapolated from triple and quadruple zeta (both by PySCF), and Psi4's DLPNO-CCSD(T) less its local MP2 in triple zeta, with its normal cut-offs, but for a tight one on pairs and looser ones on triples. The bases are jun-cc-pV(n+d)Z for H, B to F and Al to Cl, cc-pwCVnZ for the d block, and aug-cc-pwCVnZ less its highest diffuse shell for the heavier p block, with core potentials from Cu on. The d block's outer cores and the heavier p block's d shells are correlated, and other cores are frozen. On 14 small reactions of ours, the local approximation was 0.014 eV (0.6% of their mean size) from canonical CCSD(T) on average, and at most 0.04 eV (3%), and bound every complex a little too weakly.", "water": "With outer waters, a water molecule's chemical potential is the step from (H₂O)₁₂ to (H₂O)₁₃, by the means of about 16 searches of each. Without them, it's that of one molecule in the continuum, at 55.34 mol/L.", "properties": "Charges, spins and Wiberg's bond orders are of ωB97M-V's orbitals in SMD, in intrinsic atomic orbitals that are built on the free atoms' Hartree–Fock orbitals. The frontier levels are that calculation's too, where the lowest empty one is often a diffuse state, and the dipole is about the centre of mass.", "tests": "Of 464 species that were searched again with twice the starts, 13 came out over 14 kJ/mol lower with outer waters, which is 2.5 powers of ten in a constant, and 13 as much higher. The largest fall was 25 kJ/mol. Of 925 searches of outer waters on ions that had several, 1 ended over 25 kJ/mol above their middle one, or the lower of two. Such a stray is left out, but wouldn't be noticed in a complex with a ligand, which nearly always has only one. In 189 reactions with no outer waters, ωB97M-V/def2-QZVPPD was 2.9 kJ/mol from the main method on average (4.2% of their free energies' mean size). In 189 reactions with no outer waters, ωB97M-V by Psi4 was 0.9 kJ/mol from the main method on average (1.3% of their free energies' mean size).", "runs": "The runs below include those on rival forms, whose warnings needn't apply to the forms that are used."}, "results": [{"model": "with 12 outer waters", "equation": "[Co(H₂O)₆]³⁺ + NH₃ ⇌ [Co(NH₃)(H₂O)₅]³⁺ + H₂O", "known_error": "Against 553 binding constants that were measured, or follow from measured constants, ωB97M-V's values with 12 outer waters were 2.5 powers of ten off on average (50% of their mean size), with a mean error of +1.8. The other methods' average misses were: PBE0-D3(BJ) 3.3, r²SCAN-D4 2.9, CCSD(T) 2.5 (on 131). Between like-charged cases that differ only in the ion or the ligand, the 2741 changes were off by 67% of their measured mean size, and 92% of the 1754 of a power of ten or more had the right sign. Within one oxidation state, the 2708 changes were off by 67% of their measured mean size, and 92% of the 1736 of a power of ten or more had the right sign. The check of ωB97M-V, whose marks were 2 powers of ten, 50% and 85%, was missed. For the 270 with a ligand that we class, like this one, as binding by one donor, the mean error was +0.3, with a standard deviation of 1.9. For the 2 with this ion, the mean error was +4.0. For the 23 with this ligand, the mean error was +1.3, with a standard deviation of 1.1. Too few have this case's charges to give an error for those.", "scatter": "Independent searches of one solute's outer waters scatter by about 6 kJ/mol, which here is a standard deviation of about 1.3 in the value.", "log₁₀ K of binding": {"ωB97M-V": 8.7, "PBE0-D3(BJ)": 9.2, "r²SCAN-D4": 8.4, "CCSD(T)": 10.6}, "agreement": "The 4 methods agree in sign, and span 2.2, or 25% of ωB97M-V's value. They share the structures and the model of the water, whose errors aren't in that spread."}, {"model": "with no outer waters", "equation": "[Co(H₂O)₆]³⁺ + NH₃ ⇌ [Co(NH₃)(H₂O)₅]³⁺ + H₂O", "known_error": "Against 553 binding constants that were measured, or follow from measured constants, ωB97M-V's values with no outer waters were 9.3 powers of ten off on average (185% of their mean size), with a mean error of +9.3. The other methods' average misses were: PBE0-D3(BJ) 10.0, r²SCAN-D4 10.1, LC-ωPBE-D3(BJ) 10.4, CCSD(T) 9.1 (on 188). Between like-charged cases that differ only in the ion or the ligand, the 2741 changes were off by 121% of their measured mean size, and 93% of the 1754 of a power of ten or more had the right sign. Within one oxidation state, the 2708 changes were off by 120% of their measured mean size, and 93% of the 1736 of a power of ten or more had the right sign. The check of ωB97M-V, whose marks were 2 powers of ten, 50% and 85%, was missed. For the 270 with a ligand that we class, like this one, as binding by one donor, the mean error was +6.9, with a standard deviation of 5.1. For the 2 with this ion, the mean error was +27.5. For the 23 with this ligand, the mean error was +3.0, with a standard deviation of 1.5. Too few have this case's charges to give an error for those.", "log₁₀ K of binding": {"ωB97M-V": 12.0, "PBE0-D3(BJ)": 12.9, "r²SCAN-D4": 12.0, "LC-ωPBE-D3(BJ)": 13.6, "CCSD(T)": 13.8}, "agreement": "The 5 methods agree in sign, and span 1.8, or 15% of ωB97M-V's value. They share the structures and the model of the water, whose errors aren't in that spread.", "in_another_continuum": {"ωB97M-V in C-PCM": 13.9}}], "free_energy's_parts_kJ_per_mol": {"ωB97M-V energy in a vacuum": -100.9, "ωB97M-V SMD solvation": 23.1, "B3LYP-D4 nuclear motion, with spin and symmetry": 9.6, "total with no outer waters": -68.2, "ωB97M-V change to the model with outer waters": 18.5, "total with 12 outer waters": -49.7}, "species": [{"species": "[Co(H₂O)₆]³⁺", "spin": "singlet", "spins_tried": ["singlet", "quintet"], "coordination_number": 6, "shape": "octahedral", "bonds_to_the_centre": [{"donor": "H₂O", "B3LYP-D4_lengths_Å": [1.91, 1.91, 1.911, 1.911, 1.911, 1.911], "ωB97M-V_bond_orders": [0.37, 0.37, 0.37, 0.37, 0.37, 0.36]}], "ωB97M-V_charges_e": {"Co": 1.54, "H₂O, on average": 0.24}, "most_positive_proton": {"on": "O", "ωB97M-V_charge_e": 0.46, "B3LYP-D4_bond_length_Å": 0.976}, "ωB97M-V_levels_eV": {"highest filled": -13.419, "lowest empty": -1.628}, "ωB97M-V_dipole_D": 0.04, "ωB97M-V_SMD_solvation_energy_kJ_per_mol": -2060.3, "CCSD_T1_diagnostic": 0.0243, "B3LYP-D4_zero_point_energy_kJ_per_mol": 414.8, "B3LYP-D4_symmetric_stretch_of_the_bonds_to_the_centre_cm⁻¹": 479, "symmetry_number": 24, "searched": {"relaxations by the learned potential": 660, "constitutions ranked by DFT": 13, "forms that DFT began to relax": 17}, "other_forms": [{"form": "[Co(H₂O)₆]³⁺", "spin": "quintet", "shape": "octahedral", "donors": {"H₂O": 6}, "free_energy_above_it_with_no_outer_waters_kJ_per_mol": {"ωB97M-V": 48.0, "PBE0-D3(BJ)": 7.3, "r²SCAN-D4": 40.2, "LC-ωPBE-D3(BJ)": 44.9}}], "its_clusters_with_outer_waters": [{"hydrogen_bonds_given_to_the_outer_waters": 12, "hydrogen_bonds_taken_from_them": 1, "ωB97M-V_charge_on_them_e": 1.0, "B3LYP-D4_bonds_to_the_centre_Å": {"H₂O": [1.903, 1.908, 1.917, 1.922, 1.932, 1.935]}, "ωB97M-V_chemical_potential_less_that_with_no_outer_waters_kJ_per_mol": -106.9}, {"hydrogen_bonds_given_to_the_outer_waters": 12, "hydrogen_bonds_taken_from_them": 2, "ωB97M-V_charge_on_them_e": 1.0, "B3LYP-D4_bonds_to_the_centre_Å": {"H₂O": [1.906, 1.911, 1.916, 1.928, 1.935, 1.939]}, "ωB97M-V_chemical_potential_less_that_with_no_outer_waters_kJ_per_mol": -105.2}, {"hydrogen_bonds_given_to_the_outer_waters": 12, "hydrogen_bonds_taken_from_them": 0, "ωB97M-V_charge_on_them_e": 1.06, "B3LYP-D4_bonds_to_the_centre_Å": {"H₂O": [1.906, 1.91, 1.916, 1.918, 1.925, 1.927]}, "ωB97M-V_chemical_potential_less_that_with_no_outer_waters_kJ_per_mol": -120.7}]}, {"species": "NH₃", "spin": "singlet", "most_positive_proton": {"on": "N", "ωB97M-V_charge_e": 0.304, "B3LYP-D4_bond_length_Å": 1.023}, "ωB97M-V_most_negative_donor's_charge_e": -0.91, "ωB97M-V_levels_eV": {"highest filled": -10.225, "lowest empty": 1.528}, "ωB97M-V_dipole_D": 2.06, "ωB97M-V_SMD_solvation_energy_kJ_per_mol": -13.8, "CCSD_T1_diagnostic": 0.0081, "B3LYP-D4_zero_point_energy_kJ_per_mol": 88.7, "symmetry_number": 3, "searched": {"relaxations by the learned potential": 88, "constitutions ranked by DFT": 1, "forms that DFT began to relax": 1}, "its_clusters_with_outer_waters": [{"hydrogen_bonds_given_to_the_outer_waters": 0, "hydrogen_bonds_taken_from_them": 1, "ωB97M-V_charge_on_them_e": -0.11, "ωB97M-V_chemical_potential_less_that_with_no_outer_waters_kJ_per_mol": 13.4}, {"hydrogen_bonds_given_to_the_outer_waters": 0, "hydrogen_bonds_taken_from_them": 1, "ωB97M-V_charge_on_them_e": -0.12, "ωB97M-V_chemical_potential_less_that_with_no_outer_waters_kJ_per_mol": 7.4}, {"hydrogen_bonds_given_to_the_outer_waters": 1, "hydrogen_bonds_taken_from_them": 1, "ωB97M-V_charge_on_them_e": -0.1, "ωB97M-V_chemical_potential_less_that_with_no_outer_waters_kJ_per_mol": 12.0}]}, {"species": "[Co(NH₃)(H₂O)₅]³⁺", "spin": "singlet", "spins_tried": ["singlet", "quintet"], "coordination_number": 6, "shape": "octahedral", "opposite_each_other": ["H₂O and H₂O", "H₂O and H₂O", "H₂O and NH₃"], "bonds_to_the_centre": [{"donor": "NH₃", "B3LYP-D4_lengths_Å": [1.915], "ωB97M-V_bond_orders": [0.54]}, {"donor": "H₂O", "B3LYP-D4_lengths_Å": [1.917, 1.92, 1.921, 1.923, 1.955], "ωB97M-V_bond_orders": [0.35, 0.35, 0.35, 0.35, 0.29]}], "ωB97M-V_charges_e": {"Co": 1.49, "NH₃": 0.38, "H₂O, on average": 0.23}, "most_positive_proton": {"on": "O", "ωB97M-V_charge_e": 0.46, "B3LYP-D4_bond_length_Å": 0.976}, "ωB97M-V_levels_eV": {"highest filled": -13.021, "lowest empty": -1.366}, "ωB97M-V_dipole_D": 5.36, "ωB97M-V_SMD_solvation_energy_kJ_per_mol": -2020.3, "CCSD_T1_diagnostic": 0.0259, "B3LYP-D4_zero_point_energy_kJ_per_mol": 451.3, "symmetry_number": 4, "searched": {"relaxations by the learned potential": 792, "constitutions ranked by DFT": 15, "forms that DFT began to relax": 21}, "other_forms": [{"form": "[Co(NH₃)(H₂O)₅]³⁺", "spin": "quintet", "shape": "octahedral", "donors": {"NH₃": 1, "H₂O": 5}, "free_energy_above_it_with_no_outer_waters_kJ_per_mol": {"ωB97M-V": 61.1, "PBE0-D3(BJ)": 23.1, "r²SCAN-D4": 58.1, "LC-ωPBE-D3(BJ)": 61.4}}], "B3LYP-D4_harmonic_wavenumbers_cm⁻¹": "62 86 109 137 171 202 215 218 243 255 261 285 295 303 312 430 435 473 501 506 542 606 634 653 668 698 798 813 839 846 853 883 904 1307 1562 1572 1588 1606 1614 1619 1620 3424 3538 3542 3678 3683 3686 3692 3702 3745 3749 3755 3761 3772", "B3LYP-D4_atoms_Å": "Co 0.000 0.000 0.000; N -0.408 1.330 1.316; H -1.071 0.971 2.011; H 0.445 1.628 1.803; H -0.820 2.158 0.872; O -1.368 0.707 -1.149; O 0.385 -1.309 -1.400; O -1.259 -1.192 0.818; O 1.436 -0.646 1.098; O 1.232 1.250 -0.785; H -2.263 0.758 -0.761; H 1.212 -0.820 2.032; H 1.075 1.420 -1.733; H -1.918 -1.551 0.194; H 0.246 -2.238 -1.141; H -0.849 -1.964 1.252; H 1.286 -1.259 -1.767; H -1.456 0.161 -1.953; H 2.165 0.977 -0.705; H 1.833 -1.472 0.761", "its_clusters_with_outer_waters": [{"hydrogen_bonds_given_to_the_outer_waters": 10, "hydrogen_bonds_taken_from_them": 1, "ωB97M-V_charge_on_them_e": 0.88, "B3LYP-D4_bonds_to_the_centre_Å": {"NH₃": [1.929], "H₂O": [1.91, 1.921, 1.923, 1.937, 1.94]}, "ωB97M-V_chemical_potential_less_that_with_no_outer_waters_kJ_per_mol": -90.5}], "the_first_cluster's_B3LYP-D4_atoms_Å": "Co 0.000 0.000 0.000; N -0.532 1.437 1.171; H -1.553 1.485 1.206; H -0.193 1.295 2.127; H -0.179 2.341 0.844; O -1.417 0.525 -1.168; O 0.503 -1.401 -1.244; O -1.274 -1.118 0.905; O 1.413 -0.580 1.170; O 1.320 1.144 -0.838; H -1.412 1.474 -1.504; H 1.786 0.108 1.810; H 1.063 1.542 -1.716; H -1.896 -1.605 0.285; H 0.197 -2.338 -1.052; H -0.824 -1.807 1.464; H 1.481 -1.410 -1.370; H -1.565 -0.090 -1.938; H 2.112 0.569 -1.058; H 1.154 -1.379 1.699; O 2.429 3.165 0.821; H 3.295 3.455 0.496; H 2.096 2.540 0.143; O -0.428 -3.846 -1.002; H -1.357 -3.639 -0.766; H -0.056 -4.383 -0.266; O 0.932 2.288 -3.232; H 0.853 1.676 -3.982; H 1.669 2.879 -3.457; O -1.382 3.017 -1.974; H -2.131 3.271 -2.535; H -0.605 2.962 -2.574; O 0.726 -5.142 1.164; H 1.651 -5.414 1.046; H 0.281 -5.915 1.548; O 0.304 -2.716 2.345; H 0.213 -2.793 3.306; H 0.485 -3.625 1.999; O -2.831 -2.485 -0.727; H -3.773 -2.592 -0.524; H -2.773 -2.048 -1.612; O -2.106 -1.247 -3.052; H -2.692 -0.983 -3.776; H -1.510 -1.956 -3.410; O 2.377 1.257 2.762; H 2.505 2.015 2.136; H 3.262 1.039 3.093; O 3.864 -0.221 -4.131; H 3.259 -0.631 -4.770; H 3.840 0.725 -4.346; O 3.088 -0.669 -1.576; H 3.857 -0.926 -1.046; H 3.410 -0.525 -2.505; O -0.542 -3.359 -3.762; H 0.335 -3.134 -4.109; H -0.379 -3.685 -2.850"}], "run_times": ["a search by a learned potential (OrbMol-v2, with a cheap continuum), with single points by B3LYP-D4 in C-PCM water in PySCF, 8 runs (3 to 23 atoms): 18 to 264 s each on 8 vCPUs (AMD EPYC, Intel Xeon).", "relaxation of the likeliest forms by B3LYP-D4 in C-PCM water, in PySCF, 7 runs (19 to 23 atoms): 275 to 1,758 s each on 8 vCPUs (AMD EPYC, Intel Xeon).", "a search by a learned potential (OrbMol-v2, with a cheap continuum), with single points and forces by B3LYP-D4 in C-PCM water in PySCF, 4 runs (19 to 23 atoms): 164 to 207 s each on 8 vCPUs (AMD EPYC, Intel Xeon).", "relaxation of the likeliest forms by B3LYP-D4 in C-PCM water, in PySCF, 2 runs (3 to 4 atoms): 17 to 23 s each on 4 vCPUs (AMD EPYC).", "vibrations by B3LYP-D4 in C-PCM water, in PySCF, 2 runs (3 to 4 atoms): 5 to 7 s each on 4 vCPUs (AMD EPYC).", "def2-TZVPD single points in PySCF, in four functionals in SMD water, and in ωB97M-V also in C-PCM and a vacuum, 17 runs (3 to 22 atoms): 11 to 984 s each on 4 vCPUs (AMD EPYC, Intel Xeon).", "vibrations by B3LYP-D4 in C-PCM water, in PySCF, 4 runs (19 to 20 atoms): 277 to 396 s each on 16 vCPUs (AMD EPYC, Intel Xeon).", "a search of outer waters by a learned potential (OrbMol-v2, with a cheap continuum), 7 runs (40 to 56 atoms): 514 to 1,279 s each on 32 vCPUs (AMD EPYC).", "relaxation with outer waters by B3LYP-D4 in C-PCM water, in PySCF, 7 runs (40 to 56 atoms): 252 to 1,492 s each on 16 vCPUs (AMD EPYC, Intel Xeon).", "vibrations with outer waters by B3LYP-D4 in C-PCM water, in PySCF, 11 runs (40 to 56 atoms): 763 to 2,564 s each on 32 vCPUs (AMD EPYC, Intel Xeon).", "def2-TZVPD single points in PySCF, in three functionals in SMD water, 4 runs (55 to 56 atoms): 1,227 to 1,646 s each on 16 vCPUs (AMD EPYC).", "def2-TZVPD single points in PySCF, in three functionals in SMD water, 3 runs (40 atoms): 663 to 699 s each on 8 vCPUs (AMD EPYC).", "a search by a learned potential (OrbMol-v2, with a cheap continuum and a closed-shell stand-in for the centre), with single points and forces by B3LYP-D4 in C-PCM water in PySCF (20 atoms): 232 s on 8 vCPUs (AMD EPYC)."]}